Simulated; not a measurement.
{"formula": "AuGeTe", "space_group": "P2_1/c", "property": "optical response and colour of a metal", "method": {"name": "r²SCAN+rVV10", "program": "dft", "known_error": "In our tests on 21 metals, its reflectance near 633 nm missed the measured one by 4 percentage points in the median, but by 19 to 28 in copper, TiN and AuAl₂, and in an earlier test by 38 in VN."}, "notes": ["The spectrum is that of independent particles, without local fields or spin–orbit coupling. The free electrons' damping isn't calculated, but taken as 0.1 eV. The transitions between bands are smeared by 0.1 eV, and their lifetimes, which would smooth peaks and dips, are left out.", "A reflectance is a flat surface's at normal incidence, and the colour is that of its mirror reflection in daylight. They and ε are means over polarisations. The film is free-standing and has that mean ε, and the sunlight is AM1.5G. The sphere is far smaller than the wavelength, and a value for a range is a mean over photon energy. The dip is the lowest clear local minimum from 390 to 750 nm, and its place is only rough.", "r²SCAN+rVV10 puts the filled d bands of Au too high, so any transitions from them begin too low, in a true metal by some tenths of an eV.", "The lowest plasmon is taken as the first energy at which ε₁ rises through zero with an ε₂ under 2, or under 5 if that zero is sharp. The strongest peak of energy loss can lie far higher. Over 8 eV ε₁ often grazes zero, so the plasmon can be many eV wide, and another zero could have counted. Its energy hasn't been tested against measurement."], "caution": "The crystal's structure or ground state is in some doubt; see the notes after the results.", "structure": {"cell": {"a": 6.882, "b": 6.931, "c": 6.844, "beta": 114.26}, "sites": [["Au", "4e", 0.2411, 0.0265, 0.1107], ["Ge", "4e", 0.1831, 0.1493, 0.4299], ["Te", "4e", 0.2545, 0.6346, 0.2402]], "relaxed_in": "r²SCAN+rVV10", "starting_structure": "a calculated one from the Alexandria database"}, "values": {"unscreened_plasma_energy_of_free_electrons_eV": 3.65, "least_unscreened_plasma_energy_over_polarisations_eV": 1.71, "polarisation_of_plasmon_and_onset": "in the direction in which the crystal conducts best", "lowest_plasmon_eV": 15.62, "interband_onset_eV": null, "reflectance_percent": {"450 nm": 53, "550 nm": 53, "633 nm": 51, "650 nm": 51}, "permittivity_at_633_nm": {"ε1": 7.0, "ε2": 18}, "dip_in_reflectance": {"wavelength_nm": 670, "reflectance_percent": 51}, "interband_ε2": {"0.5 eV": 34, "0.75 eV": 37, "1 eV": 35, "1.25 eV": 27, "1.5 eV": 17, "2 eV": 18, "3 eV": 19, "5 eV": 6.4}, "colour_CIELAB": {"L*": 77, "a*": 0, "b*": -1, "C*": 1}, "sunlight_absorbed_by_an_opaque_piece_percent": 44, "daylight_through_a_10_nm_film_percent": 23, "width_of_hyperbolic_range_eV": 0.0, "absorption_of_a_small_sphere_in_water_um2_per_um3": {"400 to 700 nm": 12, "700 to 1350 nm": 4.6}, "mean_interband_ε2_from_800_to_2500_nm": 31}, "ground_state": {"method": "r²SCAN+rVV10", "program": "dft", "energy_above_hull_meV_per_atom": 49, "magnetic_order": "none"}, "notes_on_the_results": {"notes": ["The free electrons' plasma energy is 3.65 eV (4.4 along c, 4.2 along b and 1.7 perpendicular to the bc plane). The plasmon is given for light polarised in the direction in which the crystal conducts best. That polarisation's ε₁ first rises through zero at 0.64 eV, but with an ε₂ of 54 that is too damped to count as a plasmon. The lowest zero that is sharp, or has little loss, is the plasmon at 15.62 eV.", "Up to 8 eV, the mean ε₂ of the transitions between bands has a local peak of 20 at 2.6 eV. For light polarised in the direction in which the crystal conducts best, the ε₂ of the transitions between bands is already over 1 at 0.3 eV, the lowest energy that is looked at, so no onset is given. A clear window, in which it stays under 1 just above the plasmon, is looked for only where the plasmon lies under 5 eV.", "At 633 nm, by axis, ε is −0.79 + 18i along c, 0.74 + 20i along b and 21 + 17i perpendicular to the bc plane. Depending on the polarisation, the reflectance runs from 48 to 53%, a contrast of 5 points.", "The absorption of a small sphere of it in water has no strong, clear peak between 0.5 and 5 eV, but rises to 81 μm² per μm³ by 5 eV. The sphere's plasmon needs ε₁ near −3.5 and a small ε₂.", "From 0.34 eV to 2.10 eV, ε₁ is negative for one polarisation and positive for another, and that is the widest of several such stretches. But to count as hyperbolic it has to be larger in size than ε₂ in both, and no such range is 0.05 eV wide. Within that stretch it comes nearest at 0.45 eV, where ε is −45 + 56i at 4° from c and 9.4 + 12i nearly perpendicular to the bc plane.", "The remaining notes are on the crystal's structure and ground state.", "Another structure of this formula, one from Alexandria in space group Pmn2_1, lies 10 meV per atom below the crystal."]}, "run_times": {"this_property": ["r²SCAN+rVV10 single point with independent-particle optics (12 atoms, 192 k-points, 48-point k-mesh for the optics, 183 bands, k·p interpolation between the k-points): 53 s on 16 vCPUs (Intel Xeon)."]}}